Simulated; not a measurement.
{"formula": "Zn2SiO4", "space_group": "Pnma", "property": "point defect", "of": {"defect": "F on O's site", "site": ["O", "8d", 0.1629, 0.5497, 0.795]}, "method": {"name": "r²SCAN supercell at one k-point, searched from several starting structures in PBEsol, corrected for its size, and set against HSE06's band edges", "program": "VASP 6.6.1, with our DFT code for the band edges and the permittivity, and pydefect 0.10.1 for the correction", "known_error": "Twenty donors' levels were 0.15 eV from measured ones on average, but the seven deeper than 0.1 eV were 0.4 off and the worst 1.4; formation energies were 0.5 eV off for Schottky and Frenkel pairs, nearly all in halides, and a like calculation of neutral oxygen vacancies was 0.8 eV off."}, "notes": ["The remaining notes are on the crystal's structure and ground state.", "The measured crystal that matches it was made under high pressure, and may be only metastable at normal pressure.", "A real form can lie above another if it is made at high pressure or temperature. DFT can also misrank two forms, as r²SCAN puts rutile above anatase, and hcp Co above bcc.", "The gap in r²SCAN is typically 20 to 30% too narrow, by our tests."], "caution": "Some of these results are doubtful; see the notes after them.", "values": {"host_band_gap_eV": 4.71, "stable_charges": [1, -1], "further_charges_may_be_stable": true, "transition_levels": [{"charges": "+1/-1", "above_valence_band_eV": 4.5, "below_conduction_band_eV": 0.21}], "formation_energy_with_fermi_level_at_valence_band_top_eV": {"+1": -2.38, "-1": 6.61}, "formation_energy_with_fermi_level_in_mid_gap_eV": -0.03, "growth_for_these_energies": {"favours_the_defect": "most", "chemical_potentials_from_elements_at_0_K_eV": {"F": -3.89, "O": -3.34}, "in_equilibrium_with": ["elemental Zn", "solid SiO₂ from the Materials Project", "solid ZnF₂ from the Materials Project"]}}, "structure": {"cell": {"a": 10.279, "b": 6.657, "c": 5.064}, "sites": [["Zn", "8d", 0.156, 0.0004, 0.1755], ["Si", "4c", 0.4079, 0.25, 0.1767], ["O", "4c", 0.0606, 0.25, 0.2383], ["O", "4c", 0.3878, 0.25, 0.8567], ["O", "8d", 0.1629, 0.5497, 0.795]], "relaxed_in": "r²SCAN", "starting_structure": "a measured one from the Crystallography Open Database"}, "ground_state": {"method": "r²SCAN", "program": "our DFT code", "energy_above_hull_meV_per_atom": 14, "magnetic_order": "none"}, "notes_on_the_results": {"notes": ["Charges from +1 to −1 were calculated, in a supercell of 112 atoms whose images lie 12.1 Å apart. There, at one mean-value k-point, away from Γ, VASP relaxed 13 defect structures with PBEsol, and then, with r²SCAN, the best at each charge that the defect held. A relaxation stops, often at its first step in the second functional, once it is predicted to gain under 4 meV more in the first or 8 meV in the second, and that gain is counted. One that runs out of steps may have up to 50 meV left. The size correction (after Kumagai and Oba) uses a static permittivity of 6.2 to 6.8 by axis. Of three sites it is on the one that is lowest at a charge of +1, by 0.17 and 0.23 eV in PBEsol. Its other charges were started only there, and on another site its levels may differ.", "Aligned by the mean electrostatic potential, HSE06's valence-band top lies 0.92 eV below r²SCAN's, and its conduction-band bottom 0.41 eV above r²SCAN's, whose gap is 3.37 eV with the supercell's settings. Unless it is said below, a deep level stays put while those edges move, so its depth changes by that edge's shift.", "The level (+1/−1) takes more than one electron at once, but there the charge 0 lies 0.09 eV higher by a hydrogen-like estimate, so near that a negative U isn't shown.", "At a charge of +1, it has 1 Si at 1.68 Å, where O had 1 Si at 1.63 Å and 2 Zn at 1.96 to 1.98 Å (of which 2 Zn are now 2.29 to 2.41 Å away). At a charge of −1, it has 1 Si at 1.77 Å, where O had 1 Si at 1.63 Å and 2 Zn at 1.96 to 1.98 Å (of which 2 Zn are now 2.68 to 2.75 Å away), and lies 1.4 Å off the site.", "At a charge of −1 the extra electrons spread widely from each of the search's usual starting structures that settled in PBEsol, whose conduction band lies too low. So four distorted starting structures were relaxed again at a k-point where that band lies 0.95 eV higher. The lowest structure that kept those electrons localised was relaxed in r²SCAN at the usual k-point, and kept them there too.", "F₂ and O₂ are taken as no richer than at 1000 K and 1 bar, and all else is at 0 K. With the Fermi level less than 2.38 eV above the valence-band top its energy is below zero, so it would form until it had pushed the Fermi level back.", "The level (+1/−1) lies inside r²SCAN's own conduction band, and would leave the gap if it moved with that edge to HSE06's. Only the nearest neighbours are listed, so longer bonds may be left out. HSE06 often makes so wide a gap too narrow, by a few tenths of an eV or, in the widest, by over 2 eV, so levels may lie further from one edge or both than is given, and one just inside the true gap may be missed. The edges' error also passes into the formation energies of charged states, and of those with a shallow or localised carrier.", "The remaining notes are on the crystal's structure and ground state.", "The crystal lies 14 meV per atom above another structure of this formula, a measured one (COD 9007627) in space group R-3."]}, "run_times": {"this_property": ["Our DFT code, r²SCAN single point (28 atoms, 36 k-points): 15 s on 4 vCPUs (AMD EPYC).", "Our DFT code, HSE06 single point (28 atoms, 18 k-points): 49 s on 16 vCPUs (AMD EPYC).", "Our DFT code, r²SCAN single point with band energies (28 atoms, 64 k-points, bands at 4 k-points): 20 s on 4 vCPUs (AMD EPYC).", "Our DFT code, r²SCAN DFPT Γ-point phonons, permittivity and Born charges with their ground state (28 atoms, 36 k-points, further k-points of its own for the field's response): 82 s on 16 vCPUs (AMD EPYC).", "pydefect, finite-size charge corrections, 13 runs: 2 to 3 s each on 4 vCPUs (AMD EPYC), summing to 35 s.", "Its runs, timed or not, include those on the perfect crystal, and any on an element, but not those behind its hull of competing phases."]}}